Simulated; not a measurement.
{"formula": "CdSn2F6", "space_group": "P-1", "property": "Mössbauer parameters", "of": {"nucleus": "119Sn"}, "method": {"name": "r²SCAN+rVV10", "program": "dft", "known_error": "In our tests its isomer shifts missed 27 measured ones by 0.12 mm/s on average, and its splittings were typically a quarter off, and too large for tin(II)."}, "notes": ["The parameters are for atoms at rest. Velocities are for the γ ray of 23.87 keV. The splitting has the sign of eQVzz, for the excited level's tabulated quadrupole moment Q of −132 mb (Stone, IAEA, INDC(NDS)-0833, 2021). A site's number counts its element's sites in the structure's order.", "The isomer shift is against CaSnO₃ or SnO₂, from the density at the nucleus by a straight line that is fitted to the measured shifts of 27 sites. How well it ranks similar crystals hasn't been tested.", "Spin–orbit coupling is left out, which can move the gradients at and beside Sn. In our tests it moved some heavy elements' by next to nothing, and Bi's in Bi₂Se₃ by over half.", "The remaining notes are on the crystal's structure and ground state.", "The gap of a halide in r²SCAN+rVV10 is typically 25 to 35% too narrow, by our tests."], "structure": {"cell": {"a": 4.33, "b": 7.083, "c": 9.572, "alpha": 99.58, "beta": 101.15, "gamma": 92.99}, "sites": [["Cd", "2i", 0.1063, 0.2455, 0.4515], ["Sn", "2i", 0.1286, 0.7088, 0.2207], ["Sn", "2i", 0.4882, 0.2367, 0.1356], ["F", "2i", 0.0224, 0.8213, 0.8071], ["F", "2i", 0.1139, 0.538, 0.3856], ["F", "2i", 0.1494, 0.9247, 0.3974], ["F", "2i", 0.3937, 0.2893, 0.6835], ["F", "2i", 0.4161, 0.9432, 0.1137], ["F", "2i", 0.4372, 0.7624, 0.6399]], "relaxed_in": "r²SCAN+rVV10", "starting_structure": "a guess, made by putting other elements into another crystal's structure, and relaxing or resizing it with learned potentials"}, "values": {"sites": {"Sn1": {"isomer_shift_mm_per_s": 3.25, "quadrupole_splitting_mm_per_s": 2.09, "Vzz_1e21_V_per_m2": -25.2, "asymmetry": 0.06, "Vzz_axis": "at 39° to its shortest bond (to F)"}, "Sn2": {"isomer_shift_mm_per_s": 3.2, "quadrupole_splitting_mm_per_s": 2.08, "Vzz_1e21_V_per_m2": -25.0, "asymmetry": 0.1, "Vzz_axis": "at 36° to its shortest bond (to F)"}}, "mean_isomer_shift_mm_per_s": 3.22}, "ground_state": {"method": "r²SCAN+rVV10", "program": "dft", "energy_above_hull_meV_per_atom": 3, "magnetic_order": "none"}, "notes_on_the_results": {"notes": ["By Löwdin's projections, Sn1's valence shell holds 1.73 s and 1.20 p electrons, of which the p orbital along the axis of Vzz holds 0.56 electrons, and the two across it 0.32 each on average; Sn2's valence shell holds 1.71 s and 1.22 p electrons, of which the p orbital along the axis of Vzz holds 0.57 electrons, and the two across it 0.33 each on average. These counts move charge from anions to cations, so they compare only between sites with like neighbours, and to about 0.03 electron. In our tests such counts followed large changes of a gradient, but not always those of about 10%. In a few test crystals an s electron was worth about +3.6 mm/s of shift, and a p electron −0.4."]}, "run_times": {"this_property": ["r²SCAN+rVV10 single point with electric field gradients (18 atoms, 162 k-points): 21 s on 16 vCPUs (Intel Xeon).", "r²SCAN+rVV10 single point (18 atoms, 162 k-points): 39 s on 16 vCPUs (Intel Xeon).", "Together these used 16 vCPU-minutes."]}}